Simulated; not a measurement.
{"formula": "Sc6Sb3As2Se", "space_group": "C2/m", "property": "plasma frequency and Fermi velocity", "method": {"name": "r²SCAN", "program": "The DFT code and BoltzTraP2 26.3.1", "known_error": "In our tests on 28 metals, its plasma frequencies missed the measured ones by 13% in the median and were mostly too high, most of all in the magnets Fe and FeSn, at 1.7 and 2.6 times the measured."}, "notes": ["BoltzTraP2 interpolated the bands from 1513 irreducible k-points. The sums over the Fermi surface are at 300 K, without spin–orbit coupling. The plasma frequency is Drude's, unscreened. All electrons are taken to have one mean free path λ, which isn't calculated. Correlations that make electrons heavier are left out."], "structure": {"cell": {"a": 17.549, "b": 3.997, "c": 8.059, "beta": 103.87}, "sites": [["Sc", "4i", 0.1659, 0, 0.5971], ["Sc", "4i", 0.1718, 0, 0.0719], ["Sc", "4i", 0.4941, 0, 0.253], ["Sb", "2a", 0, 0, 0], ["Sb", "4i", 0.3353, 0, 0.6668], ["As", "4i", 0.3334, 0, 0.1676], ["Se", "2c", 0, 0, 0.5]], "relaxed_in": "r²SCAN", "starting_structure": "a calculated one from the Alexandria database"}, "values": {"plasma_frequency_eV": 3.15, "rms_fermi_velocity_1e5_m_per_s": 6.15, "resistivity_times_mean_free_path_1e-16_ohm_m2": 31.0, "lowest_plasma_frequency_eV": 2.95, "highest_plasma_frequency_eV": 3.29, "resistivity_times_mean_free_path_along_best_axis_1e-16_ohm_m2": 28.3, "resistivity_times_mean_free_path_along_worst_axis_1e-16_ohm_m2": 35.8}, "ground_state": {"method": "r²SCAN", "program": "dft", "energy_above_hull_meV_per_atom": 27, "magnetic_order": "none"}, "notes_on_the_results": {"notes": ["The plasma frequency is 3.29 eV along b, 3.21 at 21° from the normal to the ab plane and 2.95 along [10−1], with a root mean square of 3.15. On their own k-mesh, these sums have 0.23 states per eV and atom at the Fermi level.", "The resistivity times λ is 28.3 × 10⁻¹⁶ Ω m² along b, 30.0 at 16° from the normal to the ab plane and 35.8 at 16° from a, with a harmonic mean of 31.0."]}, "run_times": {"this_property": ["r²SCAN single point with band energies, 7 runs (12 atoms, 200 k-points): from 16 s (bands at 86 k-points) to 51 s (bands at 1,513 k-points) on 16 vCPUs (AMD EPYC), summing to 3.6 min.", "BoltzTraP2, band interpolation and Boltzmann transport, 4 runs (12 atoms, 5 bands): from 3 s (86 irreducible k-points) to 10 s (1,513 irreducible k-points) on 4 vCPUs (AMD EPYC), summing to 21 s.", "Together these used 59 vCPU-minutes."]}}